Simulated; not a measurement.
{"formula": "Sr2ScBi2", "space_group": "Ibam", "property": "relaxed structure and formation energy", "method": {"name": "r²SCAN+rVV10", "program": "dft"}, "notes": ["A learned potential took the relaxation's first steps, and DFT finished it. No distortion of lower symmetry was looked for, except any that an order of spins or orbitals brings, so the crystal may be unstable against one.", "The values with spin–orbit coupling rest on a further run, with no atom moved and the spins started along c. All the others leave it out. In our tests on four compounds of Pb, formation energies lay 0.12 eV per atom below measured enthalpies on average without the coupling, and 0.03 below with it.", "The hull is built from a list of measured and predicted phases of these elements, in the same method. Most of those were relaxed by a learned potential and then loosely by DFT, which in a few left the potential's cell as it was.", "In our tests the cohesive energies of 22 transition metals missed by 0.4 eV per atom on average, and a compound carries its elements' errors in proportion.", "Without spin–orbit coupling, which lowers free atoms of Tl, Pb, Bi and Po, the cohesive energy is too high.", "Our list of phases has no other structure of this formula, so none was compared.", "Its gap is called direct or indirect in the zone of the magnetic cell, which is twice as large as the crystal's primitive cell and folds its bands.", "Without spin–orbit coupling, the gap in r²SCAN+rVV10 of a compound of Pb, Bi or Po can be far wider than the real one, as it is in PbTe and Bi₂Te₃.", "r²SCAN+rVV10 can choose the wrong magnetic order, or give one to a crystal that really has none."], "values": {"formation_energy_eV_per_atom": -0.936, "energy_above_hull_meV_per_atom": 62, "cohesive_energy_eV_per_atom": 3.58, "band_gap_eV": 0.25, "gap_is_direct": false, "least_direct_gap_eV": 0.46, "density_g_per_cm3": 5.85, "volume_Å3_per_atom": 36.26, "magnetic_order": "antiferromagnetic", "kind_of_order_is_decided_in_this_method": true, "net_moment_μB_per_formula_unit": 0.0, "formation_energy_with_spin_orbit_eV_per_atom": -0.913, "band_gap_with_spin_orbit_eV": 0.25, "dimensions_of_bonding": 3, "is_polar": false, "nearest_neighbours_Å": {"Sc–Bi": 2.95, "Sr–Bi": 3.37}, "neighbours": {"Sr": "5 Bi at 3.37 to 3.70 Å and 2 Sc at 3.62 Å [1 more Bi at 4.29 Å]", "Sc": "4 Bi at 2.95 Å, 2 Sc at 3.40 Å and 4 Sr at 3.62 Å", "Bi": "2 Sc at 2.95 Å (70° apart) and 5 Sr at 3.37 to 3.70 Å [1 more Sr at 4.29 Å]"}, "lowest_mixture_of_other_formulas": [{"formula": "Sr3Bi2", "space_group": "R-3", "share_of_atoms": 0.615, "formation_energy_eV_per_atom": -1.116, "structure_is_by_analogy": true}, {"formula": "Sc5Bi3", "space_group": "Pnma", "share_of_atoms": 0.246, "formation_energy_eV_per_atom": -0.734, "structure_is_from": "the Materials Project"}, {"formula": "Sr2Sc3Bi4", "space_group": "P2_1/c", "share_of_atoms": 0.139, "formation_energy_eV_per_atom": -0.942, "structure_is_by_analogy": true}], "energy_above_that_mixture_meV_per_atom": 62}, "structure": {"cell": {"a": 7.643, "b": 13.95, "c": 6.801}, "sites": [["Sr", "8j", 0.1767, 0.3546, 0], ["Sc", "4a", 0, 0, 0.25], ["Bi", "8j", 0.2351, 0.1151, 0]], "relaxed_in": "r²SCAN+rVV10", "before_relaxation": {"source": "a calculated one from the Alexandria database", "space_group": "Ibam", "cell": {"a": 7.659, "b": 14.145, "c": 6.884}, "sites": [["Sr", "8j", 0.1791, 0.3541, 0], ["Sc", "4a", 0, 0, 0.25], ["Bi", "8j", 0.2336, 0.1148, 0]]}}, "notes_on_the_results": {"notes": ["The formation energy is relative to fcc Sr (ferromagnetic in r²SCAN+rVV10, unlike the real metal; the moments lower that metal by about 8 meV per Sr atom), hcp Sc (ferromagnetic in r²SCAN+rVV10, unlike the real metal; the moments lower that metal by about 40 meV per Sc atom) and rhombohedral Bi.", "Spin–orbit coupling changes the gap by at most a third, and on average narrows the direct gaps by under a third of the least one, so the bands are taken not to be inverted by it."], "on_the_method": {"known_error": "On compounds with a large volume per atom in our tests, it missed measured formation enthalpies by 0.06 eV per atom and volumes by 1.7% on average. Its competing phases and elements may have used any of our builds. Put on one zero, their energies agreed within 0.13 meV per atom in nine of ten, but about one magnetic run in fifty ended in another state."}}, "run_times": {"relaxation_and_ground_state": ["The learned potential PET-MAD, first guess at the structure, which DFT may not use (10 atoms): 11 s on 4 vCPUs (AMD EPYC).", "r²SCAN+rVV10 single point, 4 runs (10 atoms): from 11 s (72 k-points, light settings) to 19 s (80 k-points, spin-polarised, light settings) on 4 vCPUs (AMD EPYC), summing to 62 s.", "r²SCAN+rVV10 single point, 9 runs (spin-polarised): from 8 s (10 atoms, 108 k-points, light settings) to 35 s (20 atoms, 48 k-points, light settings) on 16 vCPUs (AMD EPYC), summing to 2.6 min.", "r²SCAN+rVV10 relaxation, 3 runs (spin-polarised): from 12 s (10 atoms, 120 k-points, 2 steps) to 20 s (20 atoms, 60 k-points, 3 steps) on 16 vCPUs (AMD EPYC), summing to 50 s.", "r²SCAN+rVV10 single point (10 atoms, 72 k-points, spin-polarised, light settings): 2.9 min on 4 vCPUs (AMD EPYC).", "r²SCAN+rVV10 single point with band energies, 4 runs (20 atoms, spin-polarised): from 14 s (18 k-points, bands at 15 k-points) to 57 s (60 k-points, bands at 73 k-points) on 16 vCPUs (AMD EPYC), summing to 2.2 min.", "r²SCAN+rVV10+SOC single point with band energies, 2 runs (20 atoms, 18 k-points): 46 s (bands at 15 k-points) and 67 s (with a search for the band edges over many further k-points) on 16 vCPUs (AMD EPYC).", "Together these used 2.3 vCPU-hours."]}}